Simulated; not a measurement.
{"formula": "Ca6Zn5Sn", "space_group": "Immm", "property": "electric field gradients and quadrupole couplings", "method": {"name": "r²SCAN", "program": "dft", "known_error": "In our tests on 74 crystals, 83 quadrupole couplings of various elements lay typically 10% from the measured ones, and within 25% four times in five, though small ones can be far off."}, "notes": ["Spin–orbit coupling is left out, which can move the gradients at and beside Sn. In our tests it moved some heavy elements' by next to nothing, and Bi's in Bi₂Se₃ by over half."], "caution": "Some of these results are doubtful; see the notes after them.", "values": {"sites": null}, "structure": {"cell": {"a": 5.181, "b": 7.459, "c": 15.58}, "sites": [["Ca", "4g", 0, 0.2419, 0], ["Ca", "8l", 0, 0.2538, 0.3311], ["Zn", "2b", 0, 0.5, 0.5], ["Zn", "4i", 0, 0, 0.166], ["Zn", "4j", 0.5, 0, 0.3329], ["Sn", "2c", 0.5, 0.5, 0]], "relaxed_in": "r²SCAN", "starting_structure": "a calculated one from the Alexandria database"}, "ground_state": {"method": "r²SCAN", "program": "dft", "energy_above_hull_meV_per_atom": 65, "magnetic_order": "none"}, "notes_on_the_results": {"notes": ["The gradients are for atoms at rest. Vzz is the tensor's principal value of largest size, in 10²¹ V/m², and η its asymmetry. C_Q is the size of eQVzz/h, for ⁶⁷Zn, which has spin 5/2 and Q = +122 mb (Stone, IAEA, INDC(NDS)-0833, 2021). A site's number counts its element's sites in the structure's order. None is given as a value, since a gradient at Zn didn't settle.", "At Zn1, Vzz = +4.32 along b and η = 0.01, so ⁶⁷Zn has C_Q = 12.8 MHz and its highest NQR line at 3.83 MHz.", "The gradient at Zn2 didn't settle, since its Vzz of about −0.37 changes by 0.12 on a coarser mesh of k-points.", "At Zn3, Vzz = −2.08 along b and η = 0.20, so ⁶⁷Zn has C_Q = 6.13 MHz and its highest NQR line at 1.82 MHz.", "Vzz at other sites: Ca1 +0.50, Ca2 −0.34, Sn −5.53.", "At another element's site that isn't called unsure, a coarser mesh of k-points may change the gradient by up to a quarter, or by 0.04 × 10²¹ V/m² where it is small."]}, "run_times": {"this_property": ["r²SCAN single point with electric field gradients, 2 runs (12 atoms): 12 s (320 k-points) and 17 s (576 k-points) on 16 vCPUs (AMD EPYC)."]}}